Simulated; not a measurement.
{"formula": "AcCrSbO6", "space_group": "Cc", "property": "effective masses", "method": {"name": "r²SCAN+U without spin–orbit coupling or phonons, as the bare bands' conductivity masses, averaged over each edge's carriers at 300 K", "program": "The DFT code and BoltzTraP2 26.3.1"}, "notes": ["A carrier's mass is the harmonic mean over directions.", "The distance to the next band is the least at one k-point, among the states within 0.1 eV of the edge.", "The moments are held in their order, which a real crystal may have lost at 300 K. Another order, even of nearly the same energy, can halve or double a heavy mass.", "Values are capped at 50 mₑ. A heavier mass is only rough, and the interpolation's noise can make it far too light.", "These masses can depend strongly on the U, and with the same U two codes differed by a quarter in one of our tests. Real carriers in such a crystal may hop as small polarons, which are left out.", "The remaining notes are on the crystal's structure and ground state.", "In our tests on oxides, the gap in r²SCAN with a U missed measured ones by 0.5 eV on average, and was about as often too wide as too narrow.", "r²SCAN+U can choose the wrong magnetic order, or give one to a crystal that really has none.", "With a U, an order of the d orbitals can distort a crystal far more than it really does."], "caution": "Some of these results are doubtful; see the notes after them.", "values": {"electron_mass_mₑ": 15, "electron_masses_by_direction_mₑ": {"at 24° from [101]": 5.7, "at 15° from [10−1]": "over 50", "along b": "over 50"}, "electron_density_of_states_mass_mₑ": 15, "effective_density_of_conduction_states_at_300_K_per_cm3": 1.4e+21, "distance_to_the_next_conduction_band_of_its_spin_eV": 0.0, "hole_mass_mₑ": 7.2, "hole_masses_by_direction_mₑ": {"at 26° from the normal to the bc plane": 4.4, "along b": 9.5, "along [10−1]": 12}, "hole_density_of_states_mass_mₑ": 5.5, "effective_density_of_valence_states_at_300_K_per_cm3": 3.3e+20, "distance_to_the_next_valence_band_of_its_spin_eV": 0.0}, "structure": {"cell": {"a": 5.158, "b": 9.039, "c": 10.751, "beta": 90.71}, "sites": [["Cr", "4a", 0, 0.1637, 0], ["Ac", "4a", 0.0026, 0.496, 0.75], ["Sb", "4a", 0.0095, 0.1653, 0.4999], ["O", "4a", 0.1277, 0.0012, 0.8964], ["O", "4a", 0.193, 0.307, 0.8988], ["O", "4a", 0.2135, 0.3098, 0.3973], ["O", "4a", 0.3161, 0.1911, 0.101], ["O", "4a", 0.3244, 0.1893, 0.6031], ["O", "4a", 0.3987, 0.4903, 0.6023]], "relaxed_in": "r²SCAN+U (U = 1 eV on Cr)", "starting_structure": "a calculated one from the Alexandria database"}, "ground_state": {"method": "r²SCAN+U", "program": "dft", "energy_above_hull_meV_per_atom": 17, "magnetic_order": "antiferromagnetic"}, "notes_on_the_results": {"notes": ["Electrons: 5.71 mₑ at 24° from [101], 61 at 15° from [10−1] and 170 along b, with a harmonic mean of 15.2. Their density-of-states mass, with all bands and valleys, is 14.9 mₑ. At the edge's own wavevector, the next band of its spin lies 0.08 eV higher. Among the states within 0.1 eV of the edge, that vertical distance falls to zero.", "The gap of these bands, 1.14 eV, is well under HSE06's, 2.81, but HSE06 can overstate the gaps of such compounds, so either may be the nearer.", "The magnetic cell is twice as large as the crystal's primitive cell. That folds the bands, so the next band can be the same one, brought from another wavevector.", "The remaining notes are on the crystal's structure and ground state.", "The crystal's relaxation began in space group P-31c with 18 atoms in the primitive cell, and didn't keep that symmetry."], "on_the_method": {"known_error": "We have no test on magnets or on bands as narrow as its electrons' and holes', whose masses depend strongly on the functional and the U, and whose real carriers often hop as small polarons."}}, "run_times": {"this_property": ["r²SCAN+U single point with band energies, 5 runs (36 atoms, 80 k-points, spin-polarised): from 4.0 min (bands at 36 k-points) to 21 min (bands at 320 k-points) on 16 vCPUs, summing to 46 min.", "BoltzTraP2, band interpolation and Boltzmann transport (36 atoms, 12 bands, 314 irreducible k-points): 9 s on 4 vCPUs (Intel Xeon).", "Together these used 12 vCPU-hours."]}}